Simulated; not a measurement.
{"formula": "Sr3SnO", "space_group": "Pm-3m", "property": "barrier to an atom's migration", "of": {"atom": "O", "mechanism": "vacancy", "path": "the easiest"}, "method": {"name": "r²SCAN+rVV10 in a supercell, on paths from nudged elastic bands in the learned potential PET-MAD", "program": "The DFT code, with UPET 0.3.1 and ASE 3.30 for the paths"}, "notes": ["The barrier is the least energy, above the lowest form of one isolated vacancy, at which the hops that were found join into an endless path. The energy to make the vacancy, its binding to other defects, and zero-point motion are left out.", "The supercell has 80 atoms and repeats every 14.5 Å, with the crystal's lattice held. The vacancy is neutral, since the crystal comes out as a metal. If the real one has a gap, its vacancy may be charged, and have another barrier.", "The potential's own values come from structures that the learned potential PET-MAD relaxed and DFT didn't. The potential was trained on r²SCAN.", "The search follows a limited number of forms and hops, and can miss a lower path.", "Fixed settings of the search for hops, unless a run says otherwise: BFGS relaxes the defect's forms to 0.015 eV/Å or for 150 steps, whichever comes first. A band starts with 5 to 9 images between its ends, and has springs of 1 eV/Å² and the improved tangent. FIRE moves it to 0.3 eV/Å or for 25 steps, and then, with its top image climbing and looser limits for the others, to 0.04 eV/Å or for 80 steps. A band that passes a resting place is split there. A top image that hasn't settled is then moved on its own, by BFGS. A hop is given up if its ends relax to other places, if over 0.12 eV/Å is left on its top image, or if an atom jumps over 2.2 Å between images. In a larger cell BFGS relaxes each form and saddle to 0.01 eV/Å or for 110 steps, with a saddle kept from moving along its band. Any band still running 120 minutes into the search is stopped, and so is any relaxation at 180 minutes.", "Fixed settings of DFT's correction of a hop: it takes up to 10 quasi-Newton steps, which start from the potential's force constants and move no atom over 0.2 Å. They end once the next is predicted to change the energy by under 0.02 eV, or 0.06 after the last that is allowed, and that change is added. A saddle whose first forces reach 0.15 eV/Å (rms) is also tested by a step off it, if any step is left.", "The values leave out spin–orbit coupling."], "caution": "Some of these results are doubtful; see the notes after them.", "values": {"barrier_eV": 3.79, "path_crosses_the_crystal": "in all three directions", "hops_calculated_in_DFT": [{"between": "two O sites", "length_Å": 5.12, "direction": "along ⟨100⟩", "saddle_above_the_lowest_form_eV": 3.79}, {"between": "two O sites", "length_Å": 7.24, "direction": "along ⟨110⟩", "saddle_above_the_lowest_form_eV": 3.91}], "neighbours_of_the_moving_atom": {"at_the_limiting_saddle": "1 Sn at 2.14 Å and 5 Sr at 2.36 to 2.72 Å", "nearest_other_atom_there": "Sn at 4.15 Å", "nearest_Sn_there_had_they_not_moved": "1.77 Å", "nearest_Sn_when_it_is_on_its_lattice_site": "8 at 4.44 Å"}, "by_the_learned_potential_alone": {"barrier_without_size_correction_eV": 3.64, "energies_along_the_limiting_hop_without_size_correction_eV": [0.0, 0.38, 2.57, 3.44, 3.62, 3.64, 3.62, 3.45, 2.57, 0.4, 0.0], "limiting_hop_bows_by_Å": 1.8}}, "structure": {"cell": {"a": 5.121}, "sites": [["Sr", "3c", 0, 0.5, 0.5], ["Sn", "1a", 0, 0, 0], ["O", "1b", 0.5, 0.5, 0.5]], "relaxed_in": "r²SCAN+rVV10", "starting_structure": "a calculated one from the Materials Project"}, "ground_state": {"method": "r²SCAN+rVV10", "program": "dft", "energy_above_hull_meV_per_atom": 0, "magnetic_order": "none"}, "notes_on_the_results": {"notes": ["The barrier isn't corrected for the strain between the defect and its periodic copies, which is often worth 0.1 eV. The potential's correction, from a cell of 320 atoms (20.5 Å), wasn't applied, since not every form and saddle could be followed into that cell.", "On the potential's vacancy and saddle, r²SCAN+rVV10 found forces of 0.12 eV/Å (rms). Relaxing them in r²SCAN+rVV10 moved atoms by up to 0.07 Å. That took 1 step for the vacancy and 1 step for the saddle.", "The potential's own barrier is rough, as any over 3 eV is, since a potential learns few cells that are so squeezed. To the potential this lattice is squeezed, with a mean pressure of 1.0 GPa, which can shift its own values.", "In the supercell the potential has 3.64 eV for the saddle that limits its own easiest path, and on the same structures, with no atom moved, a second potential, PET-OMat, has 3.15 eV.", "The remaining notes are on the crystal's structure and ground state.", "The ground state's bands, in r²SCAN+rVV10, touch or overlap only slightly, and that functional can close a real gap."]}, "run_times": {"this_property": ["The learned potential PET-MAD, relaxations and nudged elastic bands for a vacancy's hops (79 atoms, at least 2 paths, minima and saddles relaxed again with 319 atoms): 9.3 min on 16 vCPUs (Intel Xeon).", "The learned potential PET-MAD, finite-difference Hessian to precondition DFT's steps, 3 runs (79 atoms): 42 to 53 s each on 4 vCPUs (Intel Xeon), summing to 2.4 min.", "r²SCAN+rVV10 single point, 7 runs (79 atoms, 3×3×3 k-mesh): 24 s to 3.1 min each on 16 vCPUs (AMD EPYC), summing to 12 min.", "Together these used 5.9 vCPU-hours."]}}